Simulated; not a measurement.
{"formula": "Y2Sc2BiSb", "space_group": "I4mm", "property": "Mössbauer parameters", "of": {"nucleus": "121Sb"}, "method": {"name": "r²SCAN+rVV10", "program": "dft", "known_error": "In our tests its isomer shifts missed 16 measured ones by 0.5 mm/s on average, and its quadrupole couplings missed 83 measured ones of various elements, three of them Sb's, by 10% in the median."}, "notes": ["The parameters are for atoms at rest. Velocities are for the γ ray of 37.13 keV. The coupling is eQVzz, for the ground level's tabulated quadrupole moment Q of −543 mb (Stone, IAEA, INDC(NDS)-0833, 2021).", "The hyperfine field rests on the calculated magnetic order, leaves out its orbital and dipolar parts, and isn't given as a value. At Sb in Pd₂MnSb it was 15% too large (Phys. Rev. C 13, OSTI 7362589).", "The isomer shift is against InSb, from the density at the nucleus by a straight line that is fitted to the measured shifts of 16 sites. In our tests that line put InSb itself at +0.47 mm/s, and not at zero. How well it ranks similar crystals hasn't been tested.", "Spin–orbit coupling is left out, which can move the gradients at and beside Bi and Sb. In our tests it moved some heavy elements' by next to nothing, and Bi's in Bi₂Se₃ by over half.", "The gradients are those of the magnetic state, whose order, uneven filling of the orbitals or slight distortion can give a site a gradient or an asymmetry that the structure's symmetry forbids.", "The remaining notes are on the crystal's structure and ground state.", "r²SCAN+rVV10 can give a metal moments that are too large, or that the real one lacks, and can choose the wrong order."], "structure": {"cell": {"a": 4.365, "c": 16.538}, "sites": [["Y", "2a", 0, 0, 0], ["Y", "2a", 0, 0, 0.3532], ["Sc", "4b", 0, 0.5, 0.1725], ["Bi", "2a", 0, 0, 0.8064], ["Sb", "2a", 0, 0, 0.5435]], "relaxed_in": "r²SCAN+rVV10", "starting_structure": "a calculated one from the Open Quantum Materials Database"}, "values": {"sites": {"Sb": {"isomer_shift_mm_per_s": 2.04, "quadrupole_coupling_mm_per_s": -0.52, "Vzz_1e21_V_per_m2": 1.19, "asymmetry": 0, "Vzz_axis": "along c (towards a neighbouring Y)", "contact_hyperfine_field_T": null}}}, "ground_state": {"method": "r²SCAN+rVV10", "program": "dft", "energy_above_hull_meV_per_atom": 22, "magnetic_order": "ferromagnetic"}, "notes_on_the_results": {"notes": ["At Sb the calculation gives a contact hyperfine field of −8.4 T, counted as positive along the crystal's net spin moment.", "By Löwdin's projections, Sb's valence shell holds 1.50 s and 4.00 p electrons, of which the p orbital along the axis of Vzz holds 1.34 electrons, and the two across it 1.33 each on average. These counts move charge from anions to cations, so they compare only between sites with like neighbours, and to about 0.03 electron. In our tests an imbalance of under 0.2 electron followed the gradient poorly. In a few test crystals an s electron was worth about −19 mm/s of shift, and a p electron +1."]}, "run_times": {"this_property": ["r²SCAN+rVV10 single point with electric field gradients, 2 runs (6 atoms, spin-polarised): 39 s (1,125 k-points) and 74 s (2,700 k-points) on 16 vCPUs (AMD EPYC).", "r²SCAN+rVV10 single point (6 atoms, 512 k-points, spin-polarised): 1.7 min on 4 vCPUs (AMD EPYC).", "Together these used 37 vCPU-minutes."]}}